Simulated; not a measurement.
{"formula": "LaNi12B6", "space_group": "Cmc2_1", "property": "relaxed structure and formation energy", "method": {"name": "r²SCAN", "program": "dft", "known_error": "On alloys and other crystals with few anions or none in our tests, it missed measured formation enthalpies by 0.05 eV per atom and volumes by 1.5% on average. Its competing phases and elements may have used any of our builds. Put on one zero, their energies agreed within 0.13 meV per atom in nine of ten, but about one magnetic run in fifty ended in another state."}, "notes": ["A learned potential took the relaxation's first steps, and DFT finished it. No distortion of lower symmetry was looked for, except any that an order of spins or orbitals brings, so the crystal may be unstable against one.", "The hull is built from a list of measured and predicted phases of these elements, in the same method. Most of those were relaxed by a learned potential and then loosely by DFT, which in a few left the potential's cell as it was.", "In our tests the cohesive energies of 22 transition metals missed by 0.4 eV per atom on average, and a compound carries its elements' errors in proportion.", "The states at the Fermi level are averaged over about 0.1 eV.", "A label such as Ni1 counts that element's sites, in the structure's order.", "The formation energy is relative to double hcp La, ferromagnetic fcc Ni and α-rhombohedral B."], "caution": "Some of these results are doubtful; see the notes after them.", "structure": {"cell": {"a": 9.541, "b": 7.353, "c": 11.003}, "sites": [["La", "4a", 0, 0.1675, -0.0008], ["Ni", "4a", 0, 0.2251, 0.3989], ["Ni", "4a", 0, 0.4289, 0.5843], ["Ni", "8b", 0.1338, 0.0131, 0.2427], ["Ni", "8b", 0.1334, 0.3286, 0.7634], ["Ni", "8b", 0.1329, 0.3421, 0.2251], ["Ni", "8b", 0.1815, 0.1889, 0.5621], ["Ni", "8b", 0.1896, 0.4658, 0.4321], ["B", "4a", 0, 0.1642, 0.6682], ["B", "4a", 0, 0.4862, 0.3364], ["B", "8b", 0.2053, 0.1906, 0.3777], ["B", "8b", 0.2127, 0.4646, 0.6127]], "relaxed_in": "r²SCAN", "before_relaxation": {"source": "a measured one from the Crystallography Open Database", "space_group": "Cmc2_1", "cell": {"a": 9.598, "b": 7.414, "c": 11.075}, "sites": [["La", "4a", 0, 0.1672, 0], ["Ni", "4a", 0, 0.2219, 0.3993], ["Ni", "4a", 0, 0.4324, 0.5837], ["Ni", "8b", 0.1322, 0.0126, 0.2455], ["Ni", "8b", 0.1316, 0.3267, 0.7647], ["Ni", "8b", 0.133, 0.3425, 0.225], ["Ni", "8b", 0.182, 0.1872, 0.5621], ["Ni", "8b", 0.1919, 0.4661, 0.4317], ["B", "4a", 0, 0.167, 0.667], ["B", "4a", 0, 0.486, 0.34], ["B", "8b", 0.205, 0.197, 0.376], ["B", "8b", 0.216, 0.457, 0.614]]}}, "values": {"formation_energy_eV_per_atom": -0.407, "energy_above_hull_meV_per_atom": 0, "cohesive_energy_eV_per_atom": 5.51, "band_gap_eV": 0.0, "states_at_fermi_level_per_eV_per_atom": 0.43, "unenhanced_sommerfeld_coefficient_mJ_per_K2_per_mol_of_atoms": 1.01, "density_g_per_cm3": 7.81, "volume_Å3_per_atom": 10.16, "magnetic_order": "none", "dimensions_of_bonding": 3, "is_polar": true, "nearest_neighbours_Å": {"Ni–B": 1.99, "La–B": 3.07}, "neighbours": {"La": "6 B at 3.07 to 3.28 Å and 18 Ni at 3.07 to 3.37 Å [5 more B at 3.54 to 3.64 Å]", "Ni1": "3 B (2 at 1.99 and 1 at 2.04 Å), 9 Ni at 2.45 to 2.65 Å and 1 La at 3.09 Å", "Ni2": "3 B (2 at 2.07 and 1 at 2.15 Å), 9 Ni at 2.46 to 2.62 Å and 1 La at 3.11 Å [1 more B at 2.76 Å]", "Ni3": "3 B (1 at 2.00, 1 at 2.05 and 1 at 2.09 Å), 8 Ni at 2.43 to 2.70 Å and 2 La at 3.18 and 3.37 Å", "Ni4": "4 B at 1.99 to 2.08 Å, 8 Ni at 2.45 to 2.59 Å and 1 La at 3.12 Å", "Ni5": "3 B (1 at 2.03, 1 at 2.06 and 1 at 2.13 Å), 9 Ni at 2.43 to 2.62 Å and 1 La at 3.07 Å", "Ni6 and Ni7": "4 B at 2.00 to 2.12 Å, 7 Ni at 2.45 to 2.70 Å and 2 La at 3.21 to 3.33 Å [more Ni from 3.31 Å]", "B1, B2, B3 and B4": "7 Ni at 1.99 to 2.15 Å and 1 La at 3.07 to 3.28 Å"}, "lowest_mixture_of_other_formulas": [{"formula": "Ni2B", "space_group": "I4/mcm", "share_of_atoms": 0.729, "formation_energy_eV_per_atom": -0.288, "structure_is_from": "the Materials Project"}, {"formula": "LaNi3B", "space_group": "Imma", "share_of_atoms": 0.238, "formation_energy_eV_per_atom": -0.433, "structure_is_from": "the Materials Project"}, {"formula": "La2NiB10", "space_group": "Pbam", "share_of_atoms": 0.033, "formation_energy_eV_per_atom": -0.623, "structure_is_by_analogy": true}], "energy_above_that_mixture_meV_per_atom": -73}, "measured": ["Measured at an unlisted temperature: a = 9.598 Å, b = 7.414 Å and c = 11.075 Å (Izvestiya Akademii Nauk SSSR, Neorganicheskie Materialy 26, 2220, 1990; COD 1511616). The relaxed volume is 2.0% smaller. In the measured cell, the relaxed fractional coordinates put every atom within 0.07 Å of its measured place.", "Measured on LaNi12B6 (phase not stated): Sommerfeld coefficient 1.75 mJ/(K²·mol of atoms).", "Measured on LaNi12B6 (phase not stated): Sommerfeld coefficient 1.75 mJ/(K²·mol of atoms) (fit below 4.5 K, specific heat).", "Measured on LaNi12B6 (phase not stated): band gap 0 eV (a metal, no gap).", "Measured: volume 10.37 Å³/atom (diffraction)."], "notes_on_the_results": {"notes": ["Another structure of this formula, one built by analogy with a form of GdNi₁₂B₆, in space group R-3m, lies 4 meV per atom above the crystal, which counts as a tie, and has nearly the same volume.", "The relaxed crystal is itself among the listed phases, one from the Materials Project, and the Materials Project or the COD lists a sample in its space group.", "No lower state came from starting with parallel or opposed spins."]}, "run_times": {"relaxation_and_ground_state": ["The learned potential PET-OMat, first guess at the structure, which DFT may not use (38 atoms): 15 s on 4 vCPUs (AMD EPYC).", "r²SCAN single point, 16 runs: from 23 s (38 atoms, 32 k-points, spin-polarised) to 2.2 min (76 atoms, 48 k-points, spin-polarised, light settings) on 16 vCPUs, summing to 17 min.", "r²SCAN relaxation (38 atoms, 108 k-points, 6 steps): 73 s on 16 vCPUs (Intel Xeon).", "r²SCAN single point with band energies (38 atoms, 144 k-points, bands at 129 k-points): 2.2 min on 16 vCPUs (AMD EPYC).", "Together these used 5.5 vCPU-hours."]}}